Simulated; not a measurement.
{"formula": "Zr2TiNi3PdAs4", "space_group": "Pm", "property": "plasma frequency and Fermi velocity", "method": {"name": "r²SCAN", "program": "The DFT code and BoltzTraP2 26.3.1", "known_error": "In our tests on 28 metals, its plasma frequencies missed the measured ones by 13% in the median and were mostly too high, most of all in the magnets Fe and FeSn, at 1.7 and 2.6 times the measured."}, "notes": ["BoltzTraP2 interpolated the bands from 819 irreducible k-points. The sums over the Fermi surface are at 300 K, without spin–orbit coupling. The plasma frequency is Drude's, unscreened. All electrons are taken to have one mean free path λ, which isn't calculated. Correlations that make electrons heavier are left out."], "structure": {"cell": {"a": 6.458, "b": 3.791, "c": 7.25, "beta": 90.81}, "sites": [["Zr", "1a", 0, 0, 0], ["Zr", "1a", 0.4948, 0, 0.1479], ["Ti", "1b", 0.5485, 0.5, 0.5159], ["Ni", "1a", 0.4043, 0, 0.7616], ["Ni", "1a", 0.8999, 0, 0.3791], ["Ni", "1b", 0.1795, 0.5, 0.2685], ["Pd", "1b", 0.6682, 0.5, 0.886], ["As", "1a", 0.2633, 0, 0.461], ["As", "1a", 0.7895, 0, 0.6798], ["As", "1b", 0.2756, 0.5, 0.9284], ["As", "1b", 0.7968, 0.5, 0.2225]], "relaxed_in": "r²SCAN", "starting_structure": "a calculated one from the Open Quantum Materials Database"}, "values": {"plasma_frequency_eV": 1.18, "rms_fermi_velocity_1e5_m_per_s": 2.1, "resistivity_times_mean_free_path_1e-16_ohm_m2": 79.0, "lowest_plasma_frequency_eV": 0.93, "highest_plasma_frequency_eV": 1.3, "resistivity_times_mean_free_path_along_best_axis_1e-16_ohm_m2": 62.4, "resistivity_times_mean_free_path_along_worst_axis_1e-16_ohm_m2": 131}, "ground_state": {"method": "r²SCAN", "program": "dft", "energy_above_hull_meV_per_atom": 56, "magnetic_order": "none"}, "notes_on_the_results": {"notes": ["The plasma frequency is 1.30 eV at 14° from the normal to the ab plane, 1.28 along b and 0.93 at 14° from a, with a root mean square of 1.18. On their own k-mesh, these sums have 0.19 states per eV and atom at the Fermi level.", "The resistivity times λ is 62.4 × 10⁻¹⁶ Ω m² along b, 69.8 at 14° from the normal to the ab plane and 131 at 14° from a, with a harmonic mean of 79.0."]}, "run_times": {"this_property": ["r²SCAN single point with band energies, 5 runs (11 atoms, 252 k-points): from 29 s (bands at 124 k-points) to 76 s (bands at 320 k-points) on 16 vCPUs (Intel Xeon), summing to 4.7 min.", "BoltzTraP2, band interpolation and Boltzmann transport, 3 runs (11 atoms, 4 bands): from 3 s (124 irreducible k-points) to 6 s (819 irreducible k-points) on 4 vCPUs (AMD EPYC), summing to 12 s.", "Together these used 75 vCPU-minutes."]}}